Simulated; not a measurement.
{"formula": "Y2NbPt4Ge3", "space_group": "P-4m2", "property": "Bader charges", "method": {"name": "r²SCAN, with Bader's analysis of the density", "program": "our DFT code", "known_error": "In our tests on over 100 crystals, our DFT code's and VASP's mean charges of an element differed by 0.01 e in the median, and by about 0.3 e at most, in perchlorates, where our DFT code's match a calculation with all the electrons."}, "notes": ["Sites are numbered by element in the order of the structure's list, and are given only where an element's atoms differ by 0.05 e or more.", "A Bader charge is not an oxidation state: in a salt it's usually smaller, and in an alloy it also counts how the atoms share the space.", "Our own script averages the atoms' charges, and gives any maximum of the density on a bond between two like atoms of a non-metal or metalloid to those atoms.", "Electrons between the atoms, as in an electride, count as an atom's unless the density has a maximum there.", "The values leave out spin–orbit coupling."], "structure": {"cell": {"a": 4.154, "c": 10.839}, "sites": [["Y", "2g", 0, 0.5, 0.2673], ["Nb", "1a", 0, 0, 0], ["Pt", "1c", 0.5, 0.5, 0.5], ["Pt", "1d", 0, 0, 0.5], ["Pt", "2g", 0, 0.5, 0.8595], ["Ge", "1b", 0.5, 0.5, 0], ["Ge", "2g", 0, 0.5, 0.6373]], "relaxed_in": "r²SCAN", "starting_structure": "a calculated one from the Alexandria database"}, "values": {"mean_charges_e": {"Y": 1.82, "Nb": 1.31, "Pt": -1.32, "Ge": 0.11}, "charges_of_unlike_sites_e": {"Pt1": -0.92, "Pt2": -0.87, "Pt3": -1.75, "Ge1": 0.03, "Ge2": 0.15}, "mean_basin_volumes_Å3": {"Y": 15.4, "Nb": 14.6, "Pt": 23.5, "Ge": 16.0}}, "ground_state": {"method": "r²SCAN", "program": "our DFT code", "energy_above_hull_meV_per_atom": 64, "magnetic_order": "none"}, "run_times": {"this_property": ["Our DFT code, r²SCAN single point with Bader charges (10 atoms, 486 k-points): 1.8 min on 4 vCPUs (Intel Xeon)."]}}